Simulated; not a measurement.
{"formula": "P2Te2O9", "space_group": "Cc", "property": "point defect", "of": {"defect": "Te vacancy", "site": ["Te", "4a", 0.0252, 0.4697, 0.0574]}, "method": {"name": "r²SCAN supercell at one k-point, searched from several starting structures in PBEsol, corrected for its size, and set against HSE06's band edges", "program": "VASP 6.6.1, with our DFT code for the band edges and the permittivity, and pydefect 0.10.1 for the correction", "known_error": "This sort of defect wasn't checked systematically, but donors' levels deeper than 0.1 eV were 0.4 eV from measured ones on average, and anion vacancies' 0.6 eV; formation energies were 0.5 eV off for Schottky and Frenkel pairs, nearly all in halides, and a like calculation of neutral oxygen vacancies was 0.8 eV off."}, "notes": ["The remaining notes are on the crystal's structure and ground state.", "The gap in r²SCAN is typically 20 to 30% too narrow, by our tests.", "With spin–orbit coupling a gap in r²SCAN is usually too narrow, so it needn't be nearer the real one than the gap without."], "caution": "Some of these results are doubtful; see the notes after them.", "values": {"host_band_gap_eV": 5.07, "stable_charges": [0, -1, -2, -4], "further_charges_may_be_stable": true, "transition_levels": [{"charges": "0/-1", "above_valence_band_eV": 1.4, "below_conduction_band_eV": 3.67}, {"charges": "-1/-2", "above_valence_band_eV": 1.53, "below_conduction_band_eV": 3.54}, {"charges": "-2/-4", "above_valence_band_eV": 2.5, "below_conduction_band_eV": 2.57}], "formation_energy_with_fermi_level_at_valence_band_top_eV": {"0": 6.13, "-1": 7.53, "-2": 9.06, "-4": 14.07}, "formation_energy_with_fermi_level_in_mid_gap_eV": 3.93, "growth_for_these_energies": {"favours_the_defect": "most", "chemical_potentials_from_elements_at_0_K_eV": {"Te": -1.54}, "in_equilibrium_with": ["O₂ gas at 1000 K and 1 bar", "solid P₂TeO₇ from our own calculations"]}, "opposite_growth": {"chemical_potentials_from_elements_at_0_K_eV": {"Te": 0.0}, "in_equilibrium_with": ["elemental Te"], "adds_to_formation_energy_eV": 1.54}, "unpaired_electrons": {"0": 0, "-1": 1, "-2": 0, "-4": 0}}, "structure": {"cell": {"a": 5.373, "b": 13.675, "c": 9.606, "beta": 103.4}, "sites": [["P", "4a", 0, 0.0971, 0], ["P", "4a", 0.0588, 0.1832, 0.5913], ["Te", "4a", 0.0252, 0.4697, 0.0574], ["Te", "4a", 0.256, 0.2104, 0.2947], ["O", "4a", 0.0051, 0.2039, 0.9519], ["O", "4a", 0.0103, 0.1909, 0.4268], ["O", "4a", 0.0411, 0.2831, 0.6618], ["O", "4a", 0.0736, 0.0934, 0.1651], ["O", "4a", 0.1932, 0.0352, 0.9415], ["O", "4a", 0.2297, 0.4455, 0.4416], ["O", "4a", 0.3296, 0.1407, 0.6469], ["O", "4a", 0.3566, 0.3842, 0.1314], ["O", "4a", 0.4754, 0.1082, 0.3872]], "relaxed_in": "r²SCAN", "starting_structure": "a measured one from the Crystallography Open Database"}, "ground_state": {"method": "r²SCAN", "program": "our DFT code", "energy_above_hull_meV_per_atom": 0, "magnetic_order": "none"}, "notes_on_the_results": {"notes": ["Charges from +4 to −4 were calculated, in a supercell of 78 atoms whose images lie 10.6 Å apart. There, at one mean-value k-point, away from Γ, VASP relaxed 80 defect structures with PBEsol, and then, with r²SCAN, the best at each charge that the defect held. A relaxation stops, often at its first step in the second functional, once it is predicted to gain under 4 meV more in the first or 8 meV in the second, and that gain is counted. One that runs out of steps may have up to 50 meV left. The size correction (after Kumagai and Oba) uses a static permittivity of 12.9 to 19.0 by axis. Of two sites it is on the one that is lowest at a charge of −4, by 0.49 eV in PBEsol. Its other charges were started only there, and on another site its levels may differ.", "Aligned by the mean electrostatic potential, HSE06's valence-band top lies 0.60 eV below r²SCAN's, and its conduction-band bottom 0.32 eV above r²SCAN's, whose gap is 4.15 eV with the supercell's settings. These values leave out spin–orbit coupling, which narrows the ground state's gap by 0.14 eV. Unless it is said below, a deep level stays put while those edges move, so its depth changes by that edge's shift.", "The level (−2/−4) takes more than one electron at once, but there the charge −3 lies 0.04 eV higher with its hole self-trapped (and its self-interaction taken out), so near that a negative U isn't shown.", "At a charge of −4, one O atom nearby moves 1.8 Å, and then has 2 Te at 1.89 to 1.99 Å. At a charge of −2, one O atom nearby moves 2.2 Å, into the empty site, and then has 1 O at 1.47 Å. At a charge of −1, with one unpaired electron and 85% of the atoms' spin on two O, one O atom nearby moves 1.8 Å, and then has 1 O at 1.34 Å. At a charge of 0, one O atom nearby moves 2.6 Å, into the empty site, and then has 2 O at 1.36 to 1.61 Å, while one other O atom moves 1.5 Å towards the site.", "The following capture's numbers are only for information, and aren't settled, since one of its two states is never stable. At a charge of −3 the defect can capture an electron from the conduction-band bottom, which frees 2.61 eV. The atoms then move, by 3.8 amu^½ Å in mass-weighted distance, and give 1.38 eV to phonons, so the emission peaks at 1.24 eV. Of that relaxation, 0.47 eV is the correction for the cell's size, mostly for the ions' polarisation beyond it. The motion and its forces are only those within the cell. By the forces that set off that motion, the phonons' mean energy is 81 meV, and so the Huang–Rhys factor is 17. That makes the band 0.79 eV wide at half its height in the cold, and 0.82 eV at 300 K. The two states' parabolas cross 0.28 eV up, which is the classical barrier to capture without light. Any error in HSE06's gap passes into these energies. This capture is at the level (−3/−4), 2.46 eV above the valence-band top and 2.61 eV below the conduction-band bottom. That isn't among the levels above, since the state at a charge of −3 misses being stable by 0.04 eV where it comes nearest. In that state the hole traps itself. 28% of its orbital is on one Te, with 39% in all on four O nearby. The Te's 6 bonds to O, of 1.99 to 2.42 Å, shorten by between 0.00 and 0.29 Å.", "At a charge of +4, +2 and −2 at least one starting structure didn't settle, or rearranged the whole cell, and is left out. At a charge of −2 or above, the vacancy's holes can bond the anions around it in many ways. So further starting structures brought those anions together, or moved one towards the empty site. The most promising new structures, if any, were also relaxed in r²SCAN, and count where it finds them clearly lower. A still lower one isn't ruled out. At a charge of +1, r²SCAN's own state would be stable. It is left out, since this method can't put a further hole's energy on the same footing as the trapped first one's, so the defect may well turn positive.", "These further numbers aren't settled. States at a charge of +3 and +2 aren't counted, since this method can't put a further, loosely held hole on the same footing as the trapped first one. If they are counted, then by r²SCAN's own states, at +4, +3, +2, +1, 0, −1, −2, −3 and −4, without the trapped one, (+3/+2) lies 0.51 eV above the valence-band top, and (+2/0) lies 1.19 eV above the valence-band top.", "With the Fermi level at the valence-band top, the formation energy is 11.61 eV at a charge of −3. By these runs that charge is never stable.", "O₂ is taken as no richer than at 1000 K and 1 bar, and all else is at 0 K. With the Fermi level less than 1.55 eV below the conduction-band bottom its energy is below zero, so it would form until it had pushed the Fermi level back.", "The size correction reaches 3.2 eV, so the energy at a charge of −4 is less sure. The charge −1 is stable by only 0.06 eV, which is within this method's error, so it may not be stable at all. Only the nearest neighbours are listed, so longer bonds may be left out. HSE06 often makes so wide a gap too narrow, by a few tenths of an eV or, in the widest, by over 2 eV, so levels may lie further from one edge or both than is given, and one just inside the true gap may be missed. The edges' error also passes into the formation energies of charged states, and of those with a shallow or localised carrier."]}, "run_times": {"this_property": ["Our DFT code, r²SCAN single point (26 atoms, 30 k-points): 17 s on 4 vCPUs (AMD EPYC).", "Our DFT code, HSE06 single point with band energies (26 atoms, 20 k-points, bands at 2 k-points): 90 s on 16 vCPUs (AMD EPYC).", "Our DFT code, r²SCAN single point with band energies (26 atoms, 75 k-points, bands at 4 k-points): 15 s on 16 vCPUs (AMD EPYC).", "Our DFT code, r²SCAN DFPT Γ-point phonons, permittivity and Born charges with their ground state (26 atoms, 30 k-points, further k-points of its own for the field's response): 74 s on 16 vCPUs (AMD EPYC).", "pydefect, finite-size charge corrections, 84 runs: 1 to 5 s each on 4 vCPUs, summing to 3.6 min.", "Its runs, timed or not, include those on the perfect crystal, and any on an element, but not those behind its hull of competing phases."]}}